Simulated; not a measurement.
{"step": "CH4* → CH3* + H*", "covered_by": "CH3*, 14 in the cell, or 10.3 a nm²", "face": "C54-TiSi₂(111)", "about": "Part of a network of reactions for the thermal atomic layer deposition of TiSi2 on itself. The slab was cut from the crystal at rev-vdW-DF2's lattice (a = 4.805, b = 8.267, c = 8.541 Å), and is 6.9 Å thick, with its lowest 42% of atoms held and Si outermost. In rev-vdW-DF2 it had the lowest surface energy of 26 endings of 9 low-index faces that aren't polar, each in its smallest cell, at chemical potentials midway between those of the film's equilibria with its two neighbouring solids. In rev-vdW-DF2's tests of this slab with Cl, CO and an adatom, a finer k-mesh than the energies' moved an energy of adsorption by up to 0.01 eV (1.1%), a wider cell (where the site was the same) by 0.006 eV (0.5%), and more held layers by 0.04 eV (3.5%), where the percentages are of those energies' mean size. The film is taken to be this form of the crystal, though it may grow in another, or be amorphous.", "method": "Plane-wave PAW DFT in our DFT code. rev-vdW-DF2 made the structures and vibrations, from starts that learned potentials proposed, and r²SCAN+rVV10, optB88-vdW and RPBE are single points on those structures. optB88-vdW is close kin to rev-vdW-DF2, so their agreement shows little. RPBE has no dispersion, so it binds large fragments too weakly, to the slab and to each other. A star marks what is adsorbed. Energies are electronic, with no zero-point energy unless they say so. PET-MAD ran with D3 dispersion. The slab is Ti24Si48, with its lowest 30 atoms held, in a cell of 1.36 nm² by 25 Å, with a dipole correction. Its k-mesh is 2×2 shifted for structures and 3×3 for energies, which are extrapolated from a Gaussian smearing of 0.2 eV. Each energy had a search for lower electronic states. rev-vdW-DF2's also tested for a magnet, and the other methods have spin only where it found one. In a bond or a structure the slab's atoms are marked (s) and the layer's (l), and z is from the slab's highest atom under the layer alone. Atoms count as bonded within 1.22 times the sum of their covalent radii plus 0.1 Å, and hollows of different stacking aren't told apart. Wavenumbers are with the slab held still, so by the reduced mass the stretch of a bond to one of its atoms is too low, by up to about half where that atom is much the lighter. The layer is held still too, so the stretch of a heavy atom's bond to one of its light atoms can be several times too low. The layer's copies are spectators, and whatever the equation names is added to them. Every structure has that same count, which stay whole on the slab but are arranged anew, and its energy is taken against the layer alone, as its own search arranged it, which needn't be the lowest way. What is added can squeeze the spectators into the rest of a small cell, which can cost more than on a wide face at this coverage. Only a metal atom that is added, bare or in a complex, may bond to spectators, and not if one of its ligands is their like. Any other bond to one counts as another species, and so as another step. Whether such a layer would form, or last at a process's temperature, isn't tested here. Each reactant and product is at its lowest found, in a cell of its own with the whole layer.", "the_layer_alone_in_rev-vdW-DF2": {"copies_by_their_bonds": {"C to 1 Si": 9, "C to 1 Si and 1 Ti; H to 1 Ti": 3, "C to 1 Si and 1 Ti": 1, "C to 1 Si and 2 Ti; H to 1 Ti (×2)": 1}, "it_rebuilds_the_face": "It moves atoms of the slab by up to about 1.6 Å."}, "search": "The learned potential PET-MAD began 18 scans and 40 guesses with the bonds half made, tried tops in 112 further arrangements of the spectators, and refined the lowest. DFT tried 2 of its lowest paths, and a lower one may exist. Moves between sites, of the spectators too, are taken to be faster than the step.", "known_errors": ["Against 15 barriers of small molecules on Ru, Rh, Ir and NiAl, derived from measurements (three are those of functionals that match molecular beams, one of them RPBE), the mean absolute error was 0.41 eV (46% of the mean size) in rev-vdW-DF2, 0.50 (55%) in r²SCAN+rVV10, 0.35 (39%) in optB88-vdW and 0.16 (18%) in RPBE. On average rev-vdW-DF2 put the 7 from the gas 0.56 eV (77%) too low, the 5 splittings on the surface 0.29 eV (31%) too low and the 3 recombinations 0.28 eV (22%) too high. In rev-vdW-DF2, 29 differences between them of over 0.2 eV (0.87 on average) were 58% off, and 86% had the right sign. So rev-vdW-DF2 missed our pass mark (0.2 eV and 25%, with differences under 50% off and 85% right in sign). RPBE met it. Trends between faces are barely tested. No measured case had a halogen, a precursor or a large ligand, or was on Mo or a silicide.", "That check is of clean faces. Among spectators only two values were checked, water's binding among O on Ru and CO's barrier to burning among O on Rh (with 0.44 of a layer, against the measured 0.5), and the mean absolute error was 0.18 eV (20% of the mean size) in rev-vdW-DF2, 0.33 (37%) in r²SCAN+rVV10, 0.18 (21%) in optB88-vdW and 0.27 (30%) in RPBE. These are too few for a pass.", "A lower arrangement may exist. A fragment that is no step's reactant has seldom had such a start.", "Of 161 random states and tops on covered faces, a search twice as long from another seed found one lower by over 0.1 eV for 29 (18%), by 1.12 eV at most, and only a higher one for 25. It found one for 1 of the 2 that had none.", "In 14 random cases with no spin in the narrower cells, VASP's r²SCAN+rVV10 gave the saddles' heights over their two ends within 0.008 eV of this program's on average (1.0% of their mean size), and 0.04 eV at worst."], "outcome": "The top is a saddle that was converged on DFT's forces, with a negative curvature along its mode. DFT relaxations from its two sides gave the structures before and after it. Those could stop at 0.05 eV/Å, so either may be a shelf and no true minimum.", "top_above_the_reactants_eV": {"covered": {"r²SCAN+rVV10": 3.34, "optB88-vdW": 3.09, "RPBE": 3.91}, "clean": {"rev-vdW-DF2": 1.38, "r²SCAN+rVV10": 1.44, "optB88-vdW": 1.46, "RPBE": 1.71}}, "top_above_the_free_molecule_eV": {"covered": {"r²SCAN+rVV10": 3.19, "optB88-vdW": 2.89, "RPBE": 3.96, "signs": "agree"}, "clean": {"rev-vdW-DF2": 1.25, "r²SCAN+rVV10": 1.31, "optB88-vdW": 1.29, "RPBE": 1.77}}, "top_above_the_products_eV": {"covered": {"r²SCAN+rVV10": 2.59, "optB88-vdW": 2.18, "RPBE": 2.18}, "clean": {"rev-vdW-DF2": 1.24, "r²SCAN+rVV10": 1.36, "optB88-vdW": 1.24, "RPBE": 1.24}}, "reaction_energy_eV": {"covered": {"r²SCAN+rVV10": 0.75, "optB88-vdW": 0.9, "RPBE": 1.72, "signs": "agree"}, "clean": {"rev-vdW-DF2": 0.15, "r²SCAN+rVV10": 0.08, "optB88-vdW": 0.22, "RPBE": 0.47}}, "rise_of_the_top_from_the_clean_face_eV": {"r²SCAN+rVV10": 1.88, "optB88-vdW": 1.6, "RPBE": 2.19, "signs": "agree"}, "rates": {"about": "By transition-state theory, at kT/h over the highest in free energy of the top and the two sides, with no tunnelling, diffusion or count of equivalent paths. Where two fragments meet, a constant is per site, and is to be multiplied by both coverages. The adsorbate's atoms vibrate harmonically on a rigid slab, with imaginary modes and those under 50 cm⁻¹ raised to that, which understates the entropy of what is loosely bound. They leave out the layer's own vibrations and the entropy of its arrangements.", "°C": [200, 300, 400], "forward": {"rev-vdW-DF2_zero_point_change_to_the_top_eV": -0.08, "rev-vdW-DF2_prefactor_over_the_top_at_300_°C_per_s": "4.1e+09", "log10_rate_constant_per_s": {"rev-vdW-DF2": [-23.7, -17.9, -13.9], "r²SCAN+rVV10": [-25.0, -19.0, -14.8], "optB88-vdW": [-22.3, -16.8, -12.9], "RPBE": [-31.0, -24.0, -19.1], "range": [8.7, 7.2, 6.2], "range_without_RPBE": [2.7, 2.2, 1.9]}}, "backward": {"rev-vdW-DF2_zero_point_change_to_the_top_eV": -0.07, "rev-vdW-DF2_prefactor_over_the_top_at_300_°C_per_s": "1.6e+13", "log10_rate_constant_per_s": {"rev-vdW-DF2": [-11.9, -7.4, -4.3], "r²SCAN+rVV10": [-13.7, -9.0, -5.6], "optB88-vdW": [-9.3, -5.3, -2.5], "RPBE": [-9.4, -5.3, -2.5], "range": [4.4, 3.7, 3.1], "range_without_RPBE": [4.4, 3.7, 3.1]}}, "from_the_gas": {"about": "Of an ideal gas that is trapped at every collision, and then either leaves or takes this step, on 15 sites a nm². It assumes a free way to where the path begins, which may be a ready hole in the layer, so the real chance may be orders of magnitude lower.", "collisions_per_site_and_s_at_10_Pa": [20000.0, 18000.0, 17000.0], "log10_chance_per_collision_if_the_way_in_is_free": {"rev-vdW-DF2": [-35.2, -29.5, -25.5], "r²SCAN+rVV10": [-36.4, -30.5, -26.3], "optB88-vdW": [-33.2, -27.9, -24.1], "RPBE": [-44.6, -37.3, -32.1], "range": [11.4, 9.4, 8.0], "range_without_RPBE": [3.2, 2.6, 2.2]}}}, "in_rev-vdW-DF2": {"apart": {"CH4*": "it lies clear of the slab", "CH3*": "C to 1 Si and 1 Ti; H to 1 Ti", "H*": "H to 1 Si and 1 Ti"}, "along_the_path": {"before": {"eV_against_the_top_on_the_structures_mesh": -2.48, "parting_C1–H2_Å": 1.1, "bonded": "it lies clear of the slab"}, "top": {"eV_against_the_top_on_the_structures_mesh": 0.0, "parting_C1–H2_Å": 1.62, "bonded": "C to 1 Ti; H to 1 Ti"}, "after": {"eV_against_the_top_on_the_structures_mesh": -0.28, "parting_C1–H2_Å": 2.23, "bonded": "C to 1 Ti; H to 1 Si and 2 Ti"}}, "at_the_top": {"bonds_to_the_slab_Å": {"C1–Ti(s)": [2.4]}, "own_bonds_Å": {"C1–H3": 1.09, "C1–H4": 1.09, "C1–H5": 1.09}, "bader_charge_e": -0.6, "bader_charges_e": {"C1": -0.29, "H2": -0.28, "H3": -0.01, "H4": 0.01, "H5": -0.02}, "work_function_eV": {"the_layer_alone": 3.66, "with_it": 3.78}, "wavenumbers_cm-1": "1018i 282 297 324 453 505 647 781 1110 1394 1436 1557 3031 3112 3148", "to_the_nearest_spectators_Å": ["H5–H(l) 1.76", "H4–H(l) 1.79", "H3–H(l) 1.90"], "structure_Å": "C1 0.00 0.00 0.82; H2 0.69 0.29 -0.61; H3 0.05 -1.09 0.89; H4 -0.80 0.37 1.47; H5 0.95 0.39 1.20; Ti(s) -0.98 0.47 -1.32; H(l) 0.75 2.03 1.80; H(l) -1.88 1.49 2.34; H(l) 1.32 -2.25 1.68"}}, "notes_on_the_results": {"doubts": ["CH4*, with the layer, moves an atom of the slab by about 1.67 Å, so it doesn't simply lie on the face as that was cut.", "CH3*, with the layer, moves an atom of the slab by about 2.06 Å, so it doesn't simply lie on the face as that was cut.", "H*, with the layer, moves an atom of the slab by about 1.65 Å, so it doesn't simply lie on the face as that was cut.", "The top, with the layer, moves an atom of the slab by about 2.08 Å, so it doesn't simply lie on the face as that was cut."]}, "run_times": ["a search for a fragment's layers with the learned potential PET-MAD (168 atoms): 6,295 s on 16 vCPUs (AMD EPYC).", "anneals by molecular dynamics, and relaxations with a learned potential, and not DFT (128 atoms): 128 s on one shared H100.", "relaxations with a learned potential, and not DFT (128 atoms): 2 s on one shared H100.", "rev-vdW-DF2 relaxation of a slab in our DFT code, 5 runs (128 atoms): 101 to 254 s each on 16 vCPUs (AMD EPYC).", "rev-vdW-DF2 single point on a slab in our DFT code, with a search for lower electronic states, 4 runs (128 to 133 atoms): 44 to 686 s each on 16 vCPUs (AMD EPYC, Intel Xeon).", "a search for a fragment's poses with the learned potential PET-MAD (77 atoms): 110 s on 16 vCPUs (AMD EPYC).", "a search for a step's saddles with the learned potential PET-MAD, 2 runs (77 to 133 atoms): 1,106 to 5,294 s each on 16 vCPUs (AMD EPYC, Intel Xeon).", "a search for a fragment's poses among spectators with the learned potential PET-MAD (133 atoms): 1,308 s on 16 vCPUs (AMD EPYC).", "rev-vdW-DF2 search for a saddle and its ends in our DFT code, with the learned potential PET-MAD choosing the steps (133 atoms): 1,084 s on 16 vCPUs (Intel Xeon).", "r²SCAN+rVV10 single point on a slab in our DFT code, with a search for lower electronic states, 2 runs (128 to 133 atoms): 133 to 187 s each on 16 vCPUs (AMD EPYC, Intel Xeon).", "optB88-vdW single point on a slab in our DFT code, with a search for lower electronic states, 2 runs (128 to 133 atoms): 80 to 110 s each on 16 vCPUs (Intel Xeon).", "RPBE single point on a slab in our DFT code, with a search for lower electronic states, 2 runs (128 to 133 atoms): 46 to 55 s each on 16 vCPUs (Intel Xeon).", "rev-vdW-DF2 force constants of an adsorbate by finite differences in our DFT code (133 atoms): 602 s on 16 vCPUs (Intel Xeon)."]}